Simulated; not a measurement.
{"formula": "Sr2RhAu3Ga4", "space_group": "P-4m2", "property": "orbital make-up of the electronic states", "method": {"name": "r²SCAN, with Löwdin's projections of the states", "program": "our DFT code", "known_error": "In our tests on 61 crystals, our DFT code and VASP agreed within 0.05 eV on a centre and 1 point on a share nine times in ten, but another choice of orbitals often changes a share by 10 to 60% of itself, and typically moves a centre by 0.1 eV, or by 0.3 for an early metal's d and 0.7 for a metal's p."}, "notes": ["Our DFT code projects the states on free atoms' orbitals, made orthogonal by Löwdin's method, and our own script averages over energy, so counts and shares are approximate.", "A shell's centre is the mean energy of the middle 80% of its filled states, over all its element's atoms, and its marks are the means around their 10% and 90% points. Its count includes its share of the bonds, so a formally empty shell has one too.", "Energies are from the Fermi level, and states are counted down to −12 eV, or −17 for Ga 4s and Ga 4p. A shell may have gaps between its marks, so its centre is a mean and needn't be a level. Weight in a distant band can pull a mark far out, and the centre too.", "Densities of states are of both spins, and are converged to about 5%, except beside narrow peaks and in dips. Those at the Fermi level are averaged over about 0.1 eV, so beside a steep edge they take in its tail.", "The rest of the states lies in shells that aren't named, such as most elements' outer s, or in no orbital, as between the atoms. Most metals' empty p shells aren't projected on, so their neighbours' counts and shares take in part of that weight.", "The empty d shell of Sr is projected on for the shares, and not for the counts.", "The d shell of Sr is wide enough to take in part of the neighbours' states, so its weight at the Fermi level can be too high.", "These states are calculated without spin–orbit coupling, which would split Au 5d."], "structure": {"cell": {"a": 4.365, "c": 10.827}, "sites": [["Sr", "2g", 0, 0.5, 0.2474], ["Rh", "1a", 0, 0, 0], ["Au", "1b", 0.5, 0.5, 0], ["Au", "2g", 0, 0.5, 0.637], ["Ga", "1c", 0.5, 0.5, 0.5], ["Ga", "1d", 0, 0, 0.5], ["Ga", "2g", 0, 0.5, 0.8789]], "relaxed_in": "r²SCAN", "starting_structure": "a calculated one from the Alexandria database"}, "values": {"filled_shells": {"Rh 4d": {"electrons_per_atom": 8.5, "centre_eV": -2.24, "lower_mark_eV": -3.9, "upper_mark_eV": -1.1}, "Au 5d": {"electrons_per_atom": 9.6, "centre_eV": -5.23, "lower_mark_eV": -6.2, "upper_mark_eV": -4.0}, "Ga 4s": {"electrons_per_atom": 1.4, "centre_eV": -6.43, "lower_mark_eV": -9.0, "upper_mark_eV": -1.7}, "Ga 4p": {"electrons_per_atom": 2.4, "centre_eV": -3.03, "lower_mark_eV": -6.6, "upper_mark_eV": -0.4}}, "states_at_the_fermi_level_per_eV_per_atom": 0.52, "mean_states_per_eV_per_atom_in_ranges_from_the_fermi_level": {"−1.5 to 0 eV": 0.44, "−0.3 to 0 eV": 0.48, "0 to 0.3 eV": 0.47, "0 to 1.5 eV": 0.41}, "shares_at_the_fermi_level_percent": {"Ga 4p": 39, "Rh 4d": 22, "Sr 4d": 17, "Au 5d": 8, "Ga 4s": 4, "the rest": 10}, "states_at_the_fermi_level_per_eV_per_atom_of_its_element": {"Sr 4d": 0.45, "Rh 4d": 1.12, "Au 5d": 0.13, "Ga 4s": 0.052, "Ga 4p": 0.5}}, "ground_state": {"method": "r²SCAN", "program": "our DFT code", "energy_above_hull_meV_per_atom": 32, "magnetic_order": "none"}, "notes_on_the_results": {"notes": ["Within 1.5 eV of the Fermi level the density of states, per eV and atom and averaged over about 0.1 eV, is highest (0.52) at −0.35 eV. Within 1.5 eV of the Fermi level it is lowest (0.31) at the upper end of that range."]}, "run_times": {"this_property": ["Our DFT code, r²SCAN single point with density of states, 2 runs (10 atoms, 256 k-points, 1,350-point k-mesh for the density of states): 32 s each on 16 vCPUs (AMD EPYC).", "Of these, the runs added for the analysis of the shells (methods run: r²SCAN) used 8.5 vCPU-minutes.", "Of these, the runs added for the analysis of the Fermi level (methods run: r²SCAN) used 8.5 vCPU-minutes.", "A calculation may also rest on runs that weren't added for it."]}}